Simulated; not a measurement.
{"formula": "ScTaPd6", "space_group": "P4/mmm", "property": "relaxed structure and formation energy", "method": {"name": "r²SCAN", "program": "dft", "known_error": "On alloys and other crystals with few anions or none in our tests, it missed measured formation enthalpies by 0.05 eV per atom and volumes by 1.5% on average. Its competing phases and elements may have used any of our builds. Put on one zero, their energies agreed within 0.13 meV per atom in nine of ten, but about one magnetic run in fifty ended in another state."}, "notes": ["A learned potential took the relaxation's first steps, and DFT finished it. No distortion of lower symmetry was looked for, except any that an order of spins or orbitals brings, so the crystal may be unstable against one.", "The values with spin–orbit coupling rest on a further run, with no atom moved. All the others leave it out.", "The hull is built from a list of measured and predicted phases of these elements, in the same method. Most of those were relaxed by a learned potential and then loosely by DFT, which in a few left the potential's cell as it was.", "In our tests the cohesive energies of 22 transition metals missed by 0.4 eV per atom on average, and a compound carries its elements' errors in proportion.", "The states at the Fermi level are averaged over about 0.1 eV.", "A label such as Pd1 counts that element's sites, in the structure's order.", "The formation energy is relative to hcp Sc (ferromagnetic in r²SCAN, unlike the real metal; the moments lower that metal by about 40 meV per Sc atom), bcc Ta and fcc Pd (ferromagnetic in r²SCAN, unlike the real metal; the moments lower that metal by about 10 meV per Pd atom).", "Our list of phases has no other structure of this formula, so none was compared."], "structure": {"cell": {"a": 3.945, "c": 7.918}, "sites": [["Sc", "1a", 0, 0, 0], ["Ta", "1b", 0, 0, 0.5], ["Pd", "1c", 0.5, 0.5, 0], ["Pd", "1d", 0.5, 0.5, 0.5], ["Pd", "4i", 0, 0.5, 0.2579]], "relaxed_in": "r²SCAN", "before_relaxation": {"source": "a calculated one from the Alexandria database", "space_group": "P4/mmm", "cell": {"a": 3.981, "c": 7.984}, "sites": [["Sc", "1a", 0, 0, 0], ["Ta", "1b", 0, 0, 0.5], ["Pd", "1c", 0.5, 0.5, 0], ["Pd", "1d", 0.5, 0.5, 0.5], ["Pd", "4i", 0, 0.5, 0.2579]]}}, "values": {"formation_energy_eV_per_atom": -0.688, "energy_above_hull_meV_per_atom": 10, "cohesive_energy_eV_per_atom": 5.26, "band_gap_eV": 0.0, "states_at_fermi_level_per_eV_per_atom": 0.24, "unenhanced_sommerfeld_coefficient_mJ_per_K2_per_mol_of_atoms": 0.57, "density_g_per_cm3": 11.65, "volume_Å3_per_atom": 15.4, "magnetic_order": "none", "formation_energy_with_spin_orbit_eV_per_atom": -0.687, "band_gap_with_spin_orbit_eV": 0.0, "states_at_fermi_level_with_spin_orbit_per_eV_per_atom": 0.26, "dimensions_of_bonding": 3, "is_polar": false, "nearest_neighbours_Å": {"Pd–Pd": 2.75, "Ta–Pd": 2.75, "Sc–Pd": 2.79}, "neighbours": {"Sc": "12 Pd (4 at 2.79 and 8 at 2.84 Å) [cuboctahedron]", "Ta": "12 Pd (8 at 2.75 and 4 at 2.79 Å) [cuboctahedron]", "Pd1": "4 Sc at 2.79 Å and 8 Pd at 2.84 Å [cuboctahedron]", "Pd2": "8 Pd at 2.75 Å and 4 Ta at 2.79 Å [cuboctahedron]", "Pd3": "2 Ta at 2.75 Å, 8 Pd (2 at 2.75, 4 at 2.79 and 2 at 2.84 Å) and 2 Sc at 2.84 Å [cuboctahedron]"}, "shortest_distances_of_other_pairs_Å": {"Sc–Sc": 3.95, "Ta–Ta": 3.95, "Sc–Ta": 3.96}, "lowest_mixture_of_other_formulas": [{"formula": "Sc2TaPd9", "space_group": "P4/mmm", "share_of_atoms": 0.75, "formation_energy_eV_per_atom": -0.769, "structure_is_from": "Alexandria"}, {"formula": "TaPd3", "space_group": "I4/mmm", "share_of_atoms": 0.25, "formation_energy_eV_per_atom": -0.481, "structure_is_from": "the Materials Project"}], "energy_above_that_mixture_meV_per_atom": 10}, "notes_on_the_results": {"notes": ["No lower state came from starting with parallel spins.", "It has no gap, as the valence and conduction bands overlap, by at least 0.66 eV.", "With spin–orbit coupling it has no gap, as the valence and conduction bands overlap by at least 0.57 eV. Without it there is none, as they overlap by at least 0.66 eV. The two overlaps come from different k-points, so a change in them needn't all be the coupling's."]}, "run_times": {"relaxation_and_ground_state": ["The learned potential PET-MAD, first guess at the structure, which DFT may not use (8 atoms): 11 s on 4 vCPUs (AMD EPYC).", "r²SCAN single point, 5 runs (8 atoms): from 8 s (64 k-points, spin-polarised) to 18 s (810 k-points) on 4 vCPUs (AMD EPYC), summing to 61 s.", "r²SCAN relaxation (8 atoms, 294 k-points, 4 steps): 15 s on 4 vCPUs (AMD EPYC).", "r²SCAN single point with band energies, 3 runs (8 atoms, 384 k-points): from 9 s (bands at 6 k-points) to 18 s (bands at 186 k-points) on 4 vCPUs (AMD EPYC), summing to 37 s.", "r²SCAN single point with band energies (8 atoms, 384 k-points, bands at 514 k-points): 12 s on 16 vCPUs (AMD EPYC).", "r²SCAN single point with density of states (8 atoms, 144 k-points, 1,152-point k-mesh for the density of states): 16 s on 4 vCPUs (AMD EPYC).", "r²SCAN+SOC single point with density of states (8 atoms, 144 k-points, 1,152-point k-mesh for the density of states): 17 s on 16 vCPUs (AMD EPYC).", "r²SCAN+SOC single point with band energies (8 atoms, 144 k-points, bands at 11 k-points): 21 s on 4 vCPUs (AMD EPYC).", "Together these used 18 vCPU-minutes."]}}